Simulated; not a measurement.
{"series": "Defects on Zn's site in ZnSe, at a charge of +2, as scatterers of heat", "what_changes": "the guest", "about": "These values are gathered from the members' own records, and the series may have further members that aren't given here. A pair of members is compared in the methods that have both. The methods disagree on it if two put it in opposite orders, each by more than any stated margin, and it's otherwise too close to tell if one is within that margin. Signs are counted likewise. A percentage is null where the mean size is within the margin. Agreement between methods doesn't show that they're right.", "quantities": [{"quantity": "the thermal resistivity that 1e20 defects per cm³ add at 300 K, in m K/kW", "methods_and_checks": ["Each value is from VASP's force constants in that method, our T-matrix for one defect, and phono3py's Boltzmann equation, with our own sum over the three lowest branches. HSE06 and PBEsol take part of their force constants from r²SCAN, so the three aren't independent. Scattering by free carriers is left out, and for dopants that give them the measured added resistivity is typically four times r²SCAN's. For other impurities r²SCAN's is typically off by a factor of 1.6, either way. Both missed our pass mark of 1.5. Defects nearly always lower the conductivity, so the tally of signs says little here."], "members": [{"member": "Si", "r²SCAN": 17.4, "HSE06": 20.6, "PBEsol": 13.2}, {"member": "Ge", "r²SCAN": 12.5, "HSE06": 15.4, "PBEsol": 9.42}, {"member": "Sn", "r²SCAN": 13.2, "HSE06": 15.1, "PBEsol": 11.2}], "agreement": {"all methods": {"on_each_member's_sign": {"agree": 3, "disagree": 0}, "on_each_pair's_order": {"agree": 2, "disagree": 1}}, "HSE06 against r²SCAN": {"on_each_member's_sign": {"agree": 3, "disagree": 0}, "on_each_pair's_order": {"agree": 2, "disagree": 1}, "mean_difference": 2.67, "mean_absolute_difference_as_percent_of_the_mean_size": 18.6, "mean_absolute_difference_in_changes_between_members_as_percent_of_their_mean_size": 26.5}, "PBEsol against r²SCAN": {"on_each_member's_sign": {"agree": 3, "disagree": 0}, "on_each_pair's_order": {"agree": 3, "disagree": 0}, "mean_difference": -3.09, "mean_absolute_difference_as_percent_of_the_mean_size": 21.5, "mean_absolute_difference_in_changes_between_members_as_percent_of_their_mean_size": 44.9}}}, {"quantity": "the fall in the conductivity, as a mean over directions, at 300 K with 1e20 defects per cm³, in per cent", "methods_and_checks": ["Each value is from VASP's force constants in that method, our T-matrix for one defect, and phono3py's Boltzmann equation, with our own sum over the three lowest branches. HSE06 and PBEsol take part of their force constants from r²SCAN, so the three aren't independent. Scattering by free carriers is left out, and for dopants that give them the measured added resistivity is typically four times r²SCAN's. For other impurities r²SCAN's is typically off by a factor of 1.6, either way. Both missed our pass mark of 1.5. Defects nearly always lower the conductivity, so the tally of signs says little here."], "members": [{"member": "Si", "r²SCAN": 24.4, "HSE06": 26.9, "PBEsol": 19.8}, {"member": "Ge", "r²SCAN": 18.9, "HSE06": 21.6, "PBEsol": 15.0}, {"member": "Sn", "r²SCAN": 19.7, "HSE06": 21.2, "PBEsol": 17.4}], "agreement": {"margin": 1.0, "all methods": {"on_each_member's_sign": {"agree": 3, "disagree": 0}, "on_each_pair's_order": {"agree": 2, "disagree": 0, "too_close_to_tell": 1}}, "HSE06 against r²SCAN": {"on_each_member's_sign": {"agree": 3, "disagree": 0}, "on_each_pair's_order": {"agree": 2, "disagree": 0, "too_close_to_tell": 1}, "mean_difference": 2.23, "mean_absolute_difference_as_percent_of_the_mean_size": 10.6, "mean_absolute_difference_in_changes_between_members_as_percent_of_their_mean_size": 21.8}, "PBEsol against r²SCAN": {"on_each_member's_sign": {"agree": 3, "disagree": 0}, "on_each_pair's_order": {"agree": 2, "disagree": 0, "too_close_to_tell": 1}, "mean_difference": -3.6, "mean_absolute_difference_as_percent_of_the_mean_size": 17.1, "mean_absolute_difference_in_changes_between_members_as_percent_of_their_mean_size": 41.8}}}, {"quantity": "the guest's mean stiffness against being moved alone, as a change in per cent from that of the atom that it replaces", "methods_and_checks": ["Each value is from VASP's force constants in that method, our T-matrix for one defect, and phono3py's Boltzmann equation, with our own sum over the three lowest branches. HSE06 and PBEsol take part of their force constants from r²SCAN, so the three aren't independent. Scattering by free carriers is left out, and for dopants that give them the measured added resistivity is typically four times r²SCAN's. For other impurities r²SCAN's is typically off by a factor of 1.6, either way. Both missed our pass mark of 1.5."], "members": [{"member": "Si", "r²SCAN": 115.0, "HSE06": 130.0, "PBEsol": 101.0}, {"member": "Ge", "r²SCAN": 96.0, "HSE06": 110.0, "PBEsol": 81.0}, {"member": "Sn", "r²SCAN": 89.0, "HSE06": 99.0, "PBEsol": 74.0}], "agreement": {"margin": 2.0, "all methods": {"on_each_member's_sign": {"agree": 3, "disagree": 0}, "on_each_pair's_order": {"agree": 3, "disagree": 0}}, "HSE06 against r²SCAN": {"on_each_member's_sign": {"agree": 3, "disagree": 0}, "on_each_pair's_order": {"agree": 3, "disagree": 0}, "mean_difference": 13.0, "mean_absolute_difference_as_percent_of_the_mean_size": 13.0, "mean_absolute_difference_in_changes_between_members_as_percent_of_their_mean_size": 19.2}, "PBEsol against r²SCAN": {"on_each_member's_sign": {"agree": 3, "disagree": 0}, "on_each_pair's_order": {"agree": 3, "disagree": 0}, "mean_difference": -14.7, "mean_absolute_difference_as_percent_of_the_mean_size": 14.7, "mean_absolute_difference_in_changes_between_members_as_percent_of_their_mean_size": 3.8}}}]}